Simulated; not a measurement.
{"formula": "Ba2Au6GaGe", "space_group": "Immm", "property": "plasma frequency and Fermi velocity", "method": {"name": "r²SCAN", "program": "The DFT code and BoltzTraP2 26.3.1", "known_error": "In our tests on 28 metals, its plasma frequencies missed the measured ones by 13% in the median and were mostly too high, most of all in the magnets Fe and FeSn, at 1.7 and 2.6 times the measured."}, "notes": ["BoltzTraP2 interpolated the bands from 945 irreducible k-points. The sums over the Fermi surface are at 300 K, without spin–orbit coupling. The plasma frequency is Drude's, unscreened. All electrons are taken to have one mean free path λ, which isn't calculated. Correlations that make electrons heavier are left out."], "structure": {"cell": {"a": 7.004, "b": 7.019, "c": 10.23}, "sites": [["Ba", "4i", 0, 0, 0.2121], ["Au", "4j", 0.5, 0, 0.2494], ["Au", "8n", 0.2977, 0.2962, 0], ["Ga", "2b", 0, 0.5, 0.5], ["Ge", "2d", 0.5, 0, 0.5]], "relaxed_in": "r²SCAN", "starting_structure": "a calculated one from the Alexandria database"}, "values": {"plasma_frequency_eV": 4.32, "rms_fermi_velocity_1e5_m_per_s": 7.87, "resistivity_times_mean_free_path_1e-16_ohm_m2": 21.6, "lowest_plasma_frequency_eV": 4.26, "highest_plasma_frequency_eV": 4.41, "resistivity_times_mean_free_path_along_best_axis_1e-16_ohm_m2": 21.4, "resistivity_times_mean_free_path_along_worst_axis_1e-16_ohm_m2": 21.9}, "ground_state": {"method": "r²SCAN", "program": "dft", "energy_above_hull_meV_per_atom": 85, "magnetic_order": "none"}, "notes_on_the_results": {"notes": ["The plasma frequency is 4.41 eV along c, 4.30 along b and 4.26 along a, with a root mean square of 4.32. On their own k-mesh, these sums have 0.29 states per eV and atom at the Fermi level.", "The resistivity times λ is 21.4 × 10⁻¹⁶ Ω m² along a, 21.5 along c and 21.9 along b, with a harmonic mean of 21.6."]}, "run_times": {"this_property": ["r²SCAN single point with band energies, 7 runs (10 atoms, 200 k-points): from 18 s (bands at 58 k-points) to 53 s (bands at 945 k-points) on 16 vCPUs, summing to 4.3 min.", "BoltzTraP2, band interpolation and Boltzmann transport, 4 runs (10 atoms): from 6 s (4 bands, 58 irreducible k-points) to 12 s (6 bands, 945 irreducible k-points) on 4 vCPUs (AMD EPYC), summing to 38 s.", "Together these used 72 vCPU-minutes."]}}